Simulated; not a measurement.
{"formula": "RaFe2(PO4)2", "space_group": "P-1", "property": "band gap", "method": {"name": "HSE06, without phonons or spin–orbit coupling, but for the values that name the coupling", "program": "dft", "known_error": "In our tests on 44 magnetic insulators of 3d metals, HSE06 missed the measured gap, mostly an edge of absorption, by 0.7 eV on average, and was usually too wide."}, "notes": ["Whether the gap is direct is judged in the zone of the magnetic cell, which is twice as large as the crystal's primitive cell and folds its bands.", "Excitations within a partly filled d shell can absorb light far below this gap.", "That is with the moments along c, and is only an estimate, since a magnet's band edges may be other states in the two methods.", "The remaining notes are on the crystal's structure and ground state.", "The crystal's structure is within 0.1 Å of space group R-3.", "Nearly all the compounds of Ra from which the hull is built are copies of like elements' compounds, so a missing competing phase is likelier than usual.", "r²SCAN+U can choose the wrong magnetic order, or give one to a crystal that really has none."], "values": {"band_gap_eV": 3.34, "gap_type": "direct", "least_direct_gap_eV": 3.34, "band_gap_with_spin_orbit_eV": 3.34, "sizes_of_the_largest_moments_within_atomic_spheres_μB": {"Fe": 3.49}}, "structure": {"cell": {"a": 4.891, "b": 4.925, "c": 8.508, "alpha": 89.74, "beta": 106.78, "gamma": 120.04}, "sites": [["Ra", "1a", 0, 0, 0], ["Fe", "2i", 0.3366, 0.1679, 0.5089], ["P", "2i", 0.1463, 0.5746, 0.7201], ["O", "2i", 0.0925, 0.8482, 0.6567], ["O", "2i", 0.191, 0.7493, 0.3432], ["O", "2i", 0.2728, 0.6373, 0.909], ["O", "2i", 0.4098, 0.567, 0.6559]], "relaxed_in": "r²SCAN+U (U = 2.5 eV on Fe)", "starting_structure": "a guess, made by putting other elements into another crystal's structure, with its cell estimated from like compounds, by learned potentials and a fit to DFT's volumes"}, "ground_state": {"method": "r²SCAN+U", "program": "dft", "energy_above_hull_meV_per_atom": 0, "band_gap_eV": 2.72, "band_gap_with_spin_orbit_eV": 2.71, "magnetic_order": "antiferromagnetic"}, "notes_on_the_results": {"notes": ["Spin–orbit coupling doesn't change the gap in r²SCAN+U on this structure, and so is taken not to change HSE06's."]}, "run_times": {"this_property": ["HSE06 single point (26 atoms, 16 k-points, spin-polarised): 70 s on 16 vCPUs (Intel Xeon)."]}}